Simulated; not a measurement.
{"formula": "Ti2Nb4C3P3", "space_group": "C2/c", "property": "electric field gradients and quadrupole couplings", "method": {"name": "r²SCAN", "program": "dft", "known_error": "In our tests on 74 crystals, 83 quadrupole couplings of various elements lay typically 10% from the measured ones, and within 25% four times in five, though small ones can be far off."}, "notes": ["The gradients are for atoms at rest. Vzz is the tensor's principal value of largest size. A coupling is the size of eQVzz/h, for the isotope's tabulated quadrupole moment Q (Stone, IAEA, INDC(NDS)-0833, 2021). A site's number counts its element's sites in the structure's order."], "caution": "Some of these results are doubtful; see the notes after them.", "values": {"sites": {"Ti": {"Vzz_1e21_V_per_m2": -0.62, "asymmetry": 0.13, "isotope": "49Ti", "quadrupole_coupling_size_MHz": 3.69, "highest_NQR_line_MHz": 0.788}, "Nb1": {"Vzz_1e21_V_per_m2": -0.45, "asymmetry": 0.2, "Vzz_axis": "at 44° to its shortest bond (to C)", "isotope": "93Nb", "quadrupole_coupling_size_MHz": 3.51, "highest_NQR_line_MHz": 0.583}, "Nb2": {"Vzz_1e21_V_per_m2": -0.47, "asymmetry": 0.68, "Vzz_axis": "at 30° to its shortest bond (to C)", "isotope": "93Nb", "quadrupole_coupling_size_MHz": 3.6, "highest_NQR_line_MHz": 0.577}, "C1": {"Vzz_1e21_V_per_m2": 0.45, "asymmetry": 0.25}, "C2": {"Vzz_1e21_V_per_m2": 0.38, "asymmetry": 0.69}, "P1": {"Vzz_1e21_V_per_m2": -1.81, "asymmetry": 0.23}, "P2": {"Vzz_1e21_V_per_m2": -1.92, "asymmetry": 0.23}}}, "structure": {"cell": {"a": 9.793, "b": 5.661, "c": 11.942, "beta": 105.85}, "sites": [["Ti", "8f", 0.0491, 0.0826, 0.8997], ["Nb", "8f", 0.1168, 0.415, 0.1007], ["Nb", "8f", 0.2173, 0.4171, 0.3994], ["C", "4c", 0.25, 0.25, 0], ["C", "8f", 0.0813, 0.2438, 0.5], ["P", "4e", 0, 0.5928, 0.25], ["P", "8f", 0.1619, 0.0787, 0.2499]], "relaxed_in": "r²SCAN", "starting_structure": "a calculated one from the Open Quantum Materials Database"}, "ground_state": {"method": "r²SCAN", "program": "dft", "energy_above_hull_meV_per_atom": 0, "magnetic_order": "none"}, "notes_on_the_results": {"notes": ["At Nb1, a coarser mesh of k-points changes the gradient by 7%.", "By Löwdin's projections, Nb1's d orbitals hold 4.15 electrons, and dxy + dx²−y² − (dxz + dyz)/2 − dz² is 0.00, with z along the axis of Vzz; Nb2's d orbitals hold 4.15 electrons, and dxy + dx²−y² − (dxz + dyz)/2 − dz² is 0.00, with z along the axis of Vzz. These counts move charge from anions to cations, so they compare only between sites with like neighbours, and to about 0.03 electron. A positive imbalance makes Vzz more positive, but uneven p orbitals, which aren't counted, often outweigh it.", "At Ti, C1, C2, P1 and P2, a coarser mesh of k-points may change the gradient by up to a quarter, or by 0.04 × 10²¹ V/m² where it is small."]}, "run_times": {"this_property": ["r²SCAN single point with electric field gradients, 2 runs (24 atoms): 22 s (288 k-points) and 34 s (605 k-points) on 16 vCPUs (AMD EPYC).", "r²SCAN single point (24 atoms, 288 k-points): 35 s on 16 vCPUs (AMD EPYC).", "Together these used 24 vCPU-minutes."]}}